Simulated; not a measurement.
{"formula": "In2S3", "space_group": "P6_1", "property": "phonon spectrum", "method": {"name": "harmonic phonons by finite displacements in r²SCAN+rVV10", "program": "The DFT code for the forces and phonopy 4.13 for the dynamical matrices, with our own scripts for the force constants, their interpolation and the sums", "known_error": "In our tests of r²SCAN on insulators without moments, the highest optical frequency at Γ, without any longitudinal shift, was typically 1.3% from the measured one (91 crystals) and the entropy at 298 K 1.2% (62), with nine in ten within about 6 and 4%, but one soft polar mode was 30% too low. Those tests had phonopy's usual interpolation, and not this one, which hasn't been tested against measurement. It's least sure for the softest sound waves, which it can make too stiff or too soft, and so for the displacements, above all in layers, chains or molecules."}, "notes": ["The force constants are from frozen waves at 4 distinct wavevectors, on a superlattice that is at least 13 Å across.", "The LO–TO splitting is from Born charges and ε∞ found by perturbation theory with r²SCAN.", "The optical frequencies at Γ are without the shift of the longitudinal modes.", "The sums over the modes are given whether or not the crystal survives to each temperature, and leave out anharmonicity and thermal expansion.", "An instability between the calculated wavevectors could be missed, as could a weak one to a uniform strain.", "The Debye temperature is that of a Debye spectrum with the same mean frequency, and can lie far from the usual one, which rests on the sound waves.", "The remaining notes are on the crystal's structure and ground state.", "The gap in r²SCAN+rVV10 is typically 20 to 30% too narrow, by our tests."], "values": {"has_imaginary_modes": false, "highest_frequency_cm-1": 361, "optical_frequencies_at_gamma_cm-1": [31, 33, 33, 37, 41, 47, 47, 56, 56, 58, 58, 66, 67, 79, 80, 80, 82, 82, 84, 89, 93, 93, 100, 100, 103, 104, 104, 120, 120, 124, 124, 127, 130, 145, 164, 176, 176, 185, 190, 190, 203, 203, 215, 215, 226, 233, 240, 240, 242, 242, 246, 263, 267, 268, 268, 269, 269, 275, 275, 275, 276, 276, 284, 285, 288, 294, 294, 295, 295, 302, 310, 312, 312, 312, 312, 330, 332, 333, 333, 337, 337, 345, 347, 347, 348, 348, 350], "highest_longitudinal_frequency_at_gamma_cm-1": 361, "frequencies_at_zone_boundary_cm-1": {"A": [17, 17, 18, 18, 31, 31, 40, 40, 44, 44, 52, 52, 62, 62, 72, 72, 73, 73, 81, 81, 89, 89, 90, 90, 91, 91, 102, 102, 107, 107, 118, 118, 125, 125, 129, 129, 160, 160, 187, 187, 190, 190, 203, 203, 205, 205, 223, 223, 239, 239, 243, 243, 245, 245, 267, 267, 268, 268, 269, 269, 274, 274, 280, 280, 280, 280, 290, 290, 292, 292, 296, 296, 311, 311, 311, 311, 313, 313, 331, 331, 335, 335, 338, 338, 346, 346, 348, 348, 349, 349], "M": [36, 38, 41, 43, 44, 47, 48, 51, 52, 55, 59, 61, 63, 66, 69, 69, 70, 70, 74, 76, 79, 83, 86, 88, 89, 90, 100, 102, 103, 108, 114, 116, 119, 122, 131, 133, 150, 168, 170, 171, 182, 184, 187, 188, 191, 210, 215, 220, 239, 239, 242, 242, 250, 251, 254, 256, 265, 267, 269, 269, 273, 277, 279, 280, 285, 286, 288, 291, 293, 293, 298, 300, 306, 309, 314, 316, 324, 326, 329, 329, 334, 336, 338, 340, 347, 348, 351, 352, 354, 355], "L": [39, 39, 42, 42, 46, 46, 48, 48, 55, 55, 58, 58, 64, 64, 66, 66, 72, 72, 76, 76, 82, 82, 85, 85, 91, 91, 99, 99, 106, 106, 115, 115, 121, 121, 132, 132, 156, 156, 174, 174, 180, 180, 189, 189, 200, 200, 219, 219, 239, 239, 242, 242, 251, 251, 255, 255, 266, 266, 269, 269, 274, 274, 279, 279, 285, 285, 289, 289, 293, 293, 299, 299, 307, 307, 315, 315, 325, 325, 330, 330, 334, 334, 340, 340, 347, 347, 352, 352, 354, 354]}, "dispersion_cm-1": {"(ζ, 0, 0)": {"ζ = 0": [0, 0, 0, 31, 33, 33, 37, 41, 47, 47, 56, 56, 58, 58, 66, 67, 79, 80, 80, 82, 82, 84, 89, 93, 93, 100, 100, 103, 104, 104, 120, 122, 124, 124, 127, 130, 145, 164, 176, 176, 185, 191, 191, 203, 203, 215, 215, 226, 233, 240, 241, 242, 242, 246, 263, 267, 268, 268, 269, 271, 275, 275, 275, 276, 284, 285, 288, 291, 294, 295, 295, 295, 302, 310, 312, 313, 313, 330, 331, 332, 333, 333, 337, 340, 345, 347, 347, 347, 350, 361], "ζ = 1/4*": [24, 26, 37, 38, 41, 42, 44, 45, 51, 54, 55, 59, 61, 64, 66, 71, 74, 75, 77, 79, 82, 85, 86, 90, 92, 95, 98, 102, 103, 105, 116, 119, 122, 123, 127, 131, 148, 165, 173, 176, 184, 187, 189, 191, 192, 213, 215, 224, 235, 238, 239, 242, 245, 246, 260, 262, 266, 268, 268, 269, 274, 277, 277, 281, 283, 286, 287, 291, 292, 294, 297, 301, 307, 308, 311, 315, 321, 327, 329, 330, 333, 335, 339, 340, 344, 348, 348, 351, 354, 359], "ζ = 1/2": [36, 38, 41, 43, 44, 47, 48, 51, 52, 55, 59, 61, 63, 66, 69, 69, 70, 70, 74, 76, 79, 83, 86, 88, 89, 90, 100, 102, 103, 108, 114, 116, 119, 122, 131, 133, 150, 168, 170, 171, 182, 184, 187, 188, 191, 210, 215, 220, 239, 239, 242, 242, 250, 251, 254, 256, 265, 267, 269, 269, 273, 277, 279, 280, 285, 286, 288, 291, 293, 293, 298, 300, 306, 309, 314, 316, 324, 326, 329, 329, 334, 336, 338, 340, 347, 348, 351, 352, 354, 355]}, "(ζ, ζ, 0)": {"ζ = 0": [0, 0, 0, 31, 33, 33, 37, 41, 47, 47, 56, 56, 58, 58, 66, 67, 79, 80, 80, 82, 82, 84, 89, 93, 93, 100, 100, 103, 104, 104, 120, 122, 124, 124, 127, 130, 145, 164, 176, 176, 185, 191, 191, 203, 203, 215, 215, 226, 233, 240, 241, 242, 242, 246, 263, 267, 268, 268, 269, 271, 275, 275, 275, 276, 284, 285, 288, 291, 294, 295, 295, 295, 302, 310, 312, 313, 313, 330, 331, 332, 333, 333, 337, 340, 345, 347, 347, 347, 350, 361], "ζ = 1/3*": [33, 38, 40, 40, 45, 45, 47, 55, 55, 55, 58, 58, 62, 62, 67, 70, 70, 70, 72, 72, 76, 86, 86, 88, 89, 95, 95, 101, 108, 108, 114, 116, 116, 128, 128, 138, 151, 169, 169, 172, 182, 182, 188, 188, 192, 212, 212, 219, 244, 244, 244, 246, 246, 251, 254, 259, 259, 266, 266, 266, 276, 276, 277, 281, 281, 282, 292, 292, 292, 296, 298, 298, 311, 311, 312, 319, 319, 325, 330, 332, 332, 337, 338, 338, 348, 348, 348, 352, 354, 354], "ζ = 1/2": [36, 38, 41, 43, 44, 47, 48, 51, 52, 55, 59, 61, 63, 66, 69, 69, 70, 70, 74, 76, 79, 83, 86, 88, 89, 90, 100, 102, 103, 108, 114, 116, 119, 122, 131, 133, 150, 168, 170, 171, 182, 184, 187, 188, 191, 210, 215, 220, 239, 239, 242, 242, 250, 251, 254, 256, 265, 267, 269, 269, 273, 277, 279, 280, 285, 286, 288, 291, 293, 293, 298, 300, 306, 309, 314, 316, 324, 326, 329, 329, 334, 336, 338, 340, 347, 348, 351, 352, 354, 355]}, "(0, 0, ζ)": {"ζ = 0": [0, 0, 0, 31, 33, 33, 37, 41, 47, 47, 56, 56, 58, 58, 66, 67, 79, 80, 80, 82, 82, 86, 89, 93, 93, 100, 100, 103, 104, 104, 120, 120, 124, 124, 128, 130, 153, 176, 176, 185, 191, 191, 203, 203, 203, 215, 215, 226, 240, 240, 242, 242, 245, 246, 267, 268, 268, 269, 269, 269, 275, 275, 276, 276, 283, 285, 287, 288, 294, 294, 295, 295, 310, 310, 312, 312, 313, 313, 331, 333, 333, 337, 337, 338, 347, 347, 347, 347, 348, 350], "ζ = 1/4*": [9, 9, 14, 26, 27, 38, 40, 41, 42, 48, 50, 54, 59, 65, 67, 68, 78, 78, 80, 81, 86, 87, 89, 92, 92, 94, 102, 103, 105, 106, 118, 121, 123, 127, 127, 130, 155, 168, 184, 186, 189, 192, 202, 203, 203, 210, 220, 225, 239, 240, 242, 243, 245, 246, 267, 267, 268, 269, 269, 269, 274, 274, 277, 278, 282, 283, 288, 289, 292, 294, 296, 296, 310, 310, 312, 312, 313, 313, 331, 332, 334, 336, 337, 338, 346, 347, 347, 348, 348, 350], "ζ = 1/2": [17, 17, 18, 18, 31, 31, 40, 40, 44, 44, 52, 52, 62, 62, 72, 72, 73, 73, 81, 81, 89, 89, 90, 90, 91, 91, 102, 102, 107, 107, 118, 118, 125, 125, 129, 129, 160, 160, 187, 187, 190, 190, 203, 203, 205, 205, 223, 223, 239, 239, 243, 243, 245, 245, 267, 267, 268, 268, 269, 269, 274, 274, 280, 280, 280, 280, 290, 290, 292, 292, 296, 296, 311, 311, 311, 311, 313, 313, 331, 331, 335, 335, 338, 338, 346, 346, 348, 348, 349, 349]}}, "density_of_states": {"bin_width_cm-1": 20, "percent_of_modes": [0, 4, 9, 9, 7, 6, 4, 1, 3, 5, 3, 3, 6, 9, 9, 5, 8, 7, 0]}, "mean_frequency_cm-1": 194, "mean_frequency_by_element_cm-1": {"In": 122, "S": 243}, "debye_temperature_of_the_mean_frequency_K": 373, "widest_gap_cm-1": 7, "branch_groups": [{"branches": 36, "range_cm-1": [0, 138], "kinetic_energy_percent": {"In": 77, "S": 23}}, {"branches": 12, "range_cm-1": [145, 226], "kinetic_energy_percent": {"S": 87, "In": 13}}, {"branches": 42, "range_cm-1": [233, 361], "kinetic_energy_percent": {"S": 84, "In": 16}}], "zero_point_energy_meV_per_atom": 36.2, "vibrational_free_energy_meV_per_atom": {"50 K": 35, "100 K": 31, "200 K": 12, "298 K": -18, "600 K": -150, "1000 K": -384}, "vibrational_entropy_J_per_K_mol_atoms": {"50 K": 5.0, "100 K": 12.2, "200 K": 24.3, "298 K": 33.0, "600 K": 49.6, "1000 K": 62.2}, "isochoric_heat_capacity_J_per_K_mol_atoms": {"50 K": 7.4, "100 K": 13.9, "200 K": 20.6, "298 K": 22.8, "600 K": 24.4, "1000 K": 24.7}, "isochoric_specific_heat_at_298_K_J_per_g_K": 0.349, "mean_on_site_force_constant_N_per_m": {"In": 155, "S": 126}, "rms_displacement_along_one_axis_at_298_K_Å": {"In": 0.123, "S": 0.121}, "rms_displacement_along_one_axis_at_0_K_Å": {"In": 0.044, "S": 0.055}, "rms_displacement_by_axis_at_298_K_Å": {"In": {"c": 0.127, "perpendicular to c": 0.122}, "S": {"c": 0.122, "perpendicular to c": 0.12}}}, "measured": ["Measured on In2S3 (I41/amd): heat capacity 118 J/(mol K), or 23.6 J/(K·mol of atoms) (298.15 K).", "Measured on In2S3 (I41/amd): heat capacity 118 J/(mol K) (298.15 K).", "Measured on In2S3 (I41/amd): heat capacity 118 J/(mol K) (298.15 K, evaluated compilation).", "Measured on In2S3 (tetragonal defect spinel, I41/amd): highest zone-centre phonon 367 cm⁻¹ (Raman scattering).", "Measured on In2S3 (beta, I41/amd): highest zone-centre phonon 368 cm⁻¹ (300 K, Raman).", "Measured on In2S3 (I41/amd): standard entropy 163.6 J/(mol K) (298.15 K).", "Measured on In2S3 (I41/amd): standard entropy 32.7 J/(K·mol of atoms) (298 K).", "Measured on In2S3 (I41/amd): standard entropy 163.7 J/(mol K) (298 K)."], "structure": {"cell": {"a": 6.93, "c": 18.528}, "sites": [["In", "6a", -0.0058, 0.2975, 0], ["In", "6a", 0.0231, 0.3545, 0.3597], ["S", "6a", 0.0305, 0.3504, 0.4952], ["S", "6a", 0.0408, 0.3607, 0.1455], ["S", "6a", 0.0716, 0.7306, 0.3558]], "relaxed_in": "r²SCAN+rVV10", "starting_structure": "a guess, made by putting other elements into another crystal's structure, and relaxing or resizing it with learned potentials"}, "ground_state": {"method": "r²SCAN+rVV10", "program": "dft", "energy_above_hull_meV_per_atom": 42, "magnetic_order": "none"}, "notes_on_the_results": {"notes": ["For the interpolation, each force constant, apart from the dipoles' part, which is summed by Ewald's method, is shared among its pair's periodic images, with weights that fall as the seventh power of their distance, and the shares are then adjusted to meet Born and Huang's conditions of rotational invariance and zero stress. That leaves the modes at the superlattice's own wavevectors as they were calculated.", "The zone's boundary is listed only where a wave doubles the cell. The softest mode there has 69% of its kinetic energy on In and 31% on S, and moves the atoms mostly perpendicular to c.", "The dispersion's lines are in the reciprocal axes of the conventional cell, and run from Γ up to the wave that doubles the primitive cell. A point with * is interpolated, which is least sure for the lowest branches, and can make a real mode imaginary, or an imaginary one real. At ζ = 0 the longitudinal modes have their shift for that direction.", "The remaining notes are on the crystal's structure and ground state.", "The crystal lies 42 meV per atom above another structure of this formula, a measured one (COD 4000813) in space group I4_1/amd."]}, "run_times": {"this_property": ["r²SCAN+rVV10 single point, 138 runs: from 20 s (30 atoms, 72 k-points) to 3.9 min (60 atoms, 36 k-points) on 16 vCPUs, summing to 3.1 h.", "r²SCAN DFPT permittivity and Born charges with their ground state (30 atoms, 32 k-points, further k-points of its own for the field's response): 42 s on 16 vCPUs (AMD EPYC).", "phonopy, phonon spectrum and thermal properties from given force constants (30 atoms): 4 s on 4 vCPUs (AMD EPYC).", "phonopy, phonon spectrum and thermal properties from given force constants (30 atoms): 59 s on 1 vCPU (Intel Xeon).", "phonopy, phonon density of states from given force constants (30 atoms): 14 s on 1 vCPU (Intel Xeon).", "phonopy, phonon dispersion from given force constants (30 atoms): 2 s on 1 vCPU (Intel Xeon).", "Together these used 50 vCPU-hours."]}}